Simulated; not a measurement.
{"formula": "Ni2SiO4", "space_group": "Pnma", "property": "barrier to an ion's migration", "of": {"ion": "Ni", "charge": 2, "mechanism": "interstitial", "path": "the easiest"}, "method": {"name": "r²SCAN+U (U = 2.4 eV on Ni) in a supercell, on paths from nudged elastic bands in the learned potential PET-OMat", "program": "The DFT code, with UPET 0.3.1 and ASE 3.30 for the paths", "known_error": "For insulators' own interstitials we have compared only four barriers with measurements, and plain r²SCAN was 0.2 to 0.4 eV too low for F in three fluorites, and 0.06 for Ag in AgBr; none of those tests was on a magnet."}, "notes": ["The barrier is the least energy, above the lowest form of one isolated interstitial, at which the hops that were found join into an endless path. The energy to make the interstitial, its binding to other defects, and zero-point motion are left out.", "The potential's own figures and the hops' lengths come from structures that the learned potential PET-OMat relaxed and DFT didn't. The potential was trained on PBE, and has no notion of charge.", "An element's sites are numbered in the order in which the structure lists them.", "The search follows a limited number of forms and hops, and can miss a lower path.", "Fixed settings of the search for hops, unless a run says otherwise: BFGS relaxes the defect's forms to 0.015 eV/Å or for 150 steps, whichever comes first. Each hop is first relaxed halfway along, in up to 5 of the roomiest ways past the atoms in between. Only hops that may bear on a barrier, and a few more, get a band, by one of those ways. Another way gets one only if its middle lies below that band's top, so a lower way can be missed. A band starts with 5 to 9 images between its ends, and has springs of 1 eV/Å² and the improved tangent. FIRE moves it to 0.3 eV/Å or for 25 steps, and then, with its top image climbing and looser limits for the others, to 0.04 eV/Å or for 80 steps. A band that passes a resting place is split there. A top image that hasn't settled is then moved on its own, by BFGS. A hop is given up if its ends relax to other places, if over 0.12 eV/Å is left on its top image, or if an atom jumps over 2.2 Å between images. In a larger cell BFGS relaxes each form and saddle to 0.01 eV/Å or for 110 steps, with a saddle kept from moving along its unstable mode, or along its band if none is found. It counts as lost there if its fastest atom's distance to one of its 4 nearest neighbours changes by over 0.3 Å. Any band still running 120 minutes into the search is stopped, and so is any relaxation at 180 minutes.", "Fixed settings of the denser bands in PET-OMat: up to 12 hops that still have no saddle, and may decide the easiest path or the barrier that was asked for, get such bands from two starts, and keep the lower. Those have 7 to 35 images between their ends, whatever number the run has set, and springs of 5 eV/Å². FIRE moves them whole for up to 250 steps, and only then do their top images climb, by BFGS. They are given up 220 minutes into the search, and in this potential the search's other two limits on time are 180 minutes longer than usual.", "Fixed settings of DFT's correction of a hop: it takes up to 10 quasi-Newton steps, which start from the potential's force constants and move no atom over 0.2 Å. They end once the next is predicted to change the energy by under 0.02 eV, or 0.06 after the last that is allowed, and that change is added. A saddle whose first forces reach 0.15 eV/Å (rms) is also tested by a step off it, if any step is left.", "The remaining notes are on the crystal's structure and ground state.", "In our tests on oxides of divalent Mn or Ni, the gap in r²SCAN with a U was mostly too narrow, by up to 1.8 eV.", "r²SCAN+U can choose the wrong magnetic order, or give one to a crystal that really has none."], "caution": "Some of these results are doubtful; see the notes after them.", "structure": {"cell": {"a": 10.14, "b": 5.92, "c": 4.735}, "sites": [["Ni", "4a", 0, 0, 0], ["Ni", "4c", 0.2268, 0.25, 0.4928], ["Si", "4c", 0.4058, 0.25, 0.9267], ["O", "4c", 0.055, 0.25, 0.7171], ["O", "4c", 0.4065, 0.25, 0.2682], ["O", "8d", 0.163, 0.5301, 0.2744]], "relaxed_in": "r²SCAN+U (U = 2.4 eV on Ni)", "starting_structure": "a measured one from the Crystallography Open Database"}, "values": {"barrier_eV": 0.83, "path_crosses_the_crystal": "along b", "hops_calculated_in_DFT": [{"between": "form A and form B", "atoms_move_by_Å": [1.43, 1.14], "saddle_above_the_lowest_form_eV": 0.83}], "energy_above_the_lowest_form_eV": {"form A": 0.0, "form B": 0.19}, "neighbours_of_the_ion_that_moves_farthest": {"at_the_limiting_saddle": "4 O at 1.94 to 2.16 Å, 1 more O at 2.42 Å and 1 Si at 2.47 Å", "nearest_other_atom_there": "Ni at 2.54 Å", "nearest_O_there_had_they_not_moved": "1.90 to 2.25 Å"}, "by_the_learned_potential_alone": {"barrier_without_size_correction_eV": 0.44, "energies_along_the_limiting_hop_without_size_correction_eV": [0.0, 0.22, 0.44, 0.34, 0.22, 0.1, 0.02], "limiting_hop_bows_by_Å": 0.0}}, "ground_state": {"method": "r²SCAN+U", "program": "dft", "energy_above_hull_meV_per_atom": 0, "magnetic_order": "antiferromagnetic"}, "notes_on_the_results": {"notes": ["The supercell has 112 atoms and repeats every 11.2 Å, with the crystal's lattice held. The interstitial is made by adding Ni²⁺, against a uniform background charge, so no polaron goes with it.", "As the potential relaxes it in this supercell, without DFT, the interstitial can rest in several forms. Form A is a pair of Ni atoms 2.30 Å apart, in place of one on a site of Ni1. Form B, which is 0.01 eV higher, is at (0.18, 0.25, 0.03), with 5 O at 2.02 to 2.36 Å, 1 Si at 2.38 Å and 4 Ni at 2.46 to 2.67 Å.", "The barrier isn't corrected for the strain between the defect and its periodic copies, which is often worth 0.1 eV. The potential's correction, from a cell of 224 atoms (11.8 Å), wasn't applied, since the potential misses r²SCAN+U's energy for a form or saddle here by over 0.2 eV. The potential's own barrier is about the same in both cells, at 0.44 and 0.46 eV.", "The supercell's net moment is 2.0 μB with the interstitial at rest, and 2.0 at the saddle, where the moving Ni has 1.6. Each was started from one pattern of spins, and other states of the spins or orbitals, which weren't searched, could shift the barrier. Hops that differ only in the spins of their two sites count as one, so another of them may be lower.", "On the potential's interstitial and saddle, r²SCAN+U found forces of 0.52 eV/Å (rms). Relaxing them in r²SCAN+U moved atoms by up to 0.57 Å. That took 5 steps for the interstitial and 8 steps for the saddle.", "Of 29 candidate hops, the potential has a finished band for 20. The search dropped 1 of the 29 beforehand, for lying over about 5 eV halfway or for sliding to another resting place. With no correction for the cell's size, it has the limiting hop's top at 0.44 eV. The lowest hops that this calculation left to the potential are one from form B to form B, in which 2 atoms move together, by 2.56 and 2.26 Å, with its top at 1.03 eV; one from form A to form B, in which 3 atoms move together, by 3.10, 2.74 and 1.14 Å, at 1.22 eV; one from form A to form B, in which 3 atoms move together, by 2.56, 2.48 and 1.14 Å, at 1.23 eV. Those with no finished band include one from form A to form B, in which 2 atoms move, by 3.45 and 1.14 Å, whose roughly relaxed middle lies at 1.22 eV.", "No barrier is given for all three directions, since DFT didn't settle the saddle in 10 steps from the learned potential's structure.", "For such a defect a potential can be much farther from DFT than for a simple ion in a salt. To the potential this lattice is squeezed, with a mean pressure of 4.1 GPa, which can shift its own values. PET-OMat learned the oxides and fluorides of Ni with a Hubbard U. PET-OMat takes no spins as input, and learned mostly from parallel ones.", "In the supercell the potential has 0.44 eV for the saddle that limits its own easiest path, and on the same structures, with no atom moved, a second potential, MACE-MPA-0, has 0.16 eV."]}, "run_times": {"this_property": ["The learned potential PET-OMat, relaxations and nudged elastic bands for an interstitial's hops, then single points of the smaller cell in MACE-MPA-0 (113 atoms, at least 20 paths, minima and saddles relaxed again with 225 atoms): 3.1 h on 16 vCPUs (AMD EPYC).", "The learned potential PET-OMat, finite-difference Hessian to precondition DFT's steps, 3 runs (113 atoms): 73 to 74 s each on 4 vCPUs (Intel Xeon), summing to 3.7 min.", "r²SCAN+U single point, 19 runs (113 atoms, 1 k-point, spin-polarised, charged cell): 28 to 54 s each on 16 vCPUs (AMD EPYC), summing to 12 min.", "Together these used 53 vCPU-hours."]}}